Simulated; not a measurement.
{"material": "Pnnm CrB₄(101) on Fd-3m LaPt₂(100)", "family": "joints between two conductors", "design": {"substrate": "LaPt2", "film": "CrB4", "fit": 1}, "method": "One abrupt interface between two stoichiometric slabs in vacuum, at 0 K, with the film strained to the substrate. Indices are on the axes of each space group's standard setting. Each crystal was relaxed beforehand in r²SCAN+rVV10 in VASP. The learned potential PET-MAD ranked its faces and endings, and with D3 chose the arrangement, and but for magnetic metals and some other magnets set the film's thinning and inner displacements and each slab's far face, which DFT holds as they are. r²SCAN+rVV10 in our DFT code (PAW, 480 eV, dipole correction) relaxed up to 6 Å on each side of the interface, and the same atoms of each slab alone, for up to three pairs of endings. The values are those of the pair with the highest work of separation less the cost of its two cuts, which is the potential's less what the bare slabs gain in DFT.", "check_against_measurements": {"summary": "The works were compared with published values for 30 pairs. The 6 pairs of solid elements, whose values rest on estimated surface energies, were 0.27 J/m² off (root mean square), but the 24 of a metal on a carbide, nitride or boride, mostly measured as liquid drops and then raised by 28% (the median by which the solid metals' calculated surface energies exceed their liquids' measured surface tensions), were 1.3 J/m² too high on average, and their differences hardly beat predicting none (1.15 against 1.26 J/m²). The work functions of 41 faces, nearly all of elements, were 0.31 eV off, and 0.11 eV too low on average. Works between other compounds, and the distance, are unchecked. About a fifth of the library was added after this comparison: most of its magnets, ordered alloys and semimetals, every crystal of over 24 atoms, and those with Pr, Nd or a noble gas.", "properties": {"work of separation": {"bar": "missed, with an error in a change of 1.18 J/m², against a bar of 0.45 and 1.44 for predicting no change", "least_change_taken_as_resolved": "1.45 J/m²"}, "contact potential": {"bar": "missed, with an error in a change of 0.41 eV, against a bar of 0.30 and 0.82 for predicting no change", "least_change_taken_as_resolved": "0.45 eV"}}}, "warnings": ["Nothing tests how far the two crystals would react in time, or whether this interface could be grown. Other faces, endings or oxygen contents can give very different values."], "substrate": {"formula": "LaPt2", "space_group": "Fd-3m", "lattice_lengths_A": [7.801, 7.801, 7.801], "face": "(100)", "cells_in_the_ending": 1, "outer_planes_before_relaxing": "Pt₂, La at 1.0 Å, Pt₂ at 2.0 Å, La at 2.9 Å", "on_the_relaxed_bare_face": "each element's outermost atom lies at a depth of 0.0 Å for Pt and 0.3 Å for La", "bare_work_function_eV": 3.97}, "film": {"formula": "CrB4", "space_group": "Pnnm", "lattice_lengths_A": [4.706, 5.452, 2.845], "face": "(101)", "cells_in_the_ending": 1, "outer_planes_before_relaxing": "B₄, Cr₂ at 0.5 Å, B₄ at 1.0 Å, B₄ at 2.5 Å", "on_the_relaxed_bare_face": "each element's outermost atom lies at a depth of 0.0 Å for B and 0.5 Å for Cr", "note": "The lattice lengths are the unstrained crystal's, and the bare levels the strained film's.", "bare_work_function_eV": 5.33}, "fit": "1 cell of CrB₄(101) on 1 of LaPt₂(100), with [10-1] along [011], in 30.4 Å² and 68 atoms; the film is strained by +1.2% and +0.3% in the plane and −0.1% along its normal", "values": {"work_of_separation_J_per_m2": 3.32, "shortest_distance_across_A": 2.14, "contact_potential_eV": 1.36}, "standard_errors": {}, "definitions": {"work_of_separation_J_per_m2": "The energy to part the interface into two relaxed slabs, with the film still strained.", "shortest_distance_across_A": "The shortest distance between an atom of the substrate and one of the film.", "contact_potential_eV": "The film's work function less the substrate's, on the bare faces that join."}, "search": ["the learned potential PET-MAD, with D3's dispersion, relaxed 56 placings of 3 pairs of endings, and has a work of separation of 3.40 J/m² for this one", "LaPt₂ ends, before relaxing and in one cell of its face, in Pt₂, La at 1.0 Å, Pt₂ at 2.0 Å, La at 2.9 Å", "CrB₄ ends, before relaxing and in one cell of its face, in B₄, Cr₂ at 0.5 Å, B₄ at 1.0 Å, B₄ at 2.5 Å"], "other_endings": ["in the same DFT with LaPt₂ ending in Pt, La at 1.0 Å, Pt₂ at 2.0 Å, La at 2.9 Å (the cut goes through a plane of Pt₂, and leaves it partly filled, with Pt), which ranks 0.51 J/m² behind: contact potential +1.86 eV and work of separation 2.84 J/m², with a bare work function of 3.47 eV for LaPt₂ and B–Pt nearest across (its joined cell's furthest atom, of La, moved 0.61 Å)", "in the same DFT with LaPt₂ ending in La, Pt₂ at 1.0 Å, La at 2.0 Å, Pt₂ at 2.9 Å, which ranks 0.53 J/m² behind: contact potential +2.64 eV and work of separation 2.73 J/m², with a bare work function of 2.69 eV for LaPt₂ and B–Pt nearest across (its joined cell's furthest atom, of La, moved 0.40 Å)"], "bonding": "shortest distance across 2.14 Å (B–Pt, the film's atom first); contacts within 1.17 times their covalent radii and 0.7 Å of both atoms' shortest: B–Pt 13.1 per nm² at 2.14–2.38 Å, Cr–Pt 6.6 per nm² at 2.75–2.78 Å, B–La 13.1 per nm² at 2.82–3.12 Å, Cr–La 3.3 per nm² at 3.28 Å", "structure": {"cell_A": [[5.516, 0.0, 0.0], [0.0, 5.516, 0.0], [0.0, 0.0, 35.84]], "symbols": "La Pt Pt La Pt Pt La Pt Pt La Pt Pt La Pt Pt La Pt Pt B B B B Cr Cr B B B B B B B B Cr Cr B B B B B B B B Cr Cr B B B B B B B B Cr Cr B B B B B B B B Cr Cr B B B B", "substrate_atoms": 18, "positions_from_the_learned_potential_A": [[5.51, 0.01, 6.56], [1.44, 2.75, 7.51], [4.08, 2.76, 7.51], [2.75, 0.0, 8.46], [0.0, 4.15, 9.38], [5.51, 1.36, 9.38], [2.76, 2.76, 10.39], [4.14, 5.52, 11.36], [1.38, 0.0, 11.35], [5.51, 2.76, 12.39], [2.78, 1.36, 13.29], [2.75, 4.14, 13.28], [5.5, 0.01, 14.4], [1.36, 2.73, 15.14], [4.1, 2.78, 15.21], [2.72, 0.11, 16.71], [0.06, 4.13, 17.06], [5.49, 1.45, 17.15], [0.07, 1.84, 29.28], [2.82, 0.99, 29.27], [0.32, 3.47, 29.11], [3.08, 4.88, 29.11], [1.03, 0.04, 28.82], [3.78, 2.79, 28.82], [1.68, 2.06, 28.61], [4.44, 0.77, 28.62], [1.94, 3.78, 28.46], [4.7, 4.57, 28.46], [4.16, 1.79, 27.05], [1.41, 1.03, 27.05], [4.46, 3.5, 26.88], [1.7, 4.85, 26.88], [5.11, 0.04, 26.47], [2.36, 2.79, 26.47], [0.24, 2.08, 26.09], [3.0, 0.75, 26.09], [0.51, 3.79, 25.94], [3.27, 4.55, 25.94], [2.73, 1.8, 24.62], [5.5, 1.03, 24.62], [2.99, 3.52, 24.47], [0.23, 4.83, 24.47], [3.65, 0.03, 24.07], [0.89, 2.79, 24.07], [4.32, 2.07, 23.68], [1.56, 0.75, 23.68], [4.57, 3.79, 23.53], [1.8, 4.55, 23.53], [1.29, 1.8, 22.19], [4.02, 1.02, 22.2], [1.5, 3.52, 22.06], [4.26, 4.81, 22.07], [2.18, 0.02, 21.64], [4.93, 2.79, 21.68], [2.86, 2.04, 21.21], [0.1, 0.77, 21.29], [3.09, 3.77, 21.07], [0.33, 4.56, 21.15], [5.36, 1.82, 19.82], [2.6, 1.0, 19.66], [0.04, 3.54, 19.68], [2.77, 4.76, 19.56], [0.73, 0.02, 19.33], [3.51, 2.79, 19.22], [1.41, 2.04, 18.87], [4.27, 0.81, 18.94], [1.61, 3.72, 18.72], [4.43, 4.62, 18.83]], "relaxed_positions_A": [[5.51, 0.01, 6.56], [1.44, 2.75, 7.51], [4.08, 2.76, 7.51], [2.75, 0.0, 8.46], [0.0, 4.15, 9.38], [5.51, 1.36, 9.38], [2.76, 2.76, 10.39], [4.14, 5.52, 11.36], [1.38, 0.0, 11.35], [5.52, 2.76, 12.38], [2.77, 1.37, 13.27], [2.75, 4.16, 13.28], [5.49, 0.02, 14.37], [1.36, 2.73, 15.13], [4.1, 2.79, 15.18], [2.7, 0.11, 16.7], [0.04, 4.14, 17.05], [5.44, 1.47, 17.14], [0.09, 1.84, 29.32], [2.84, 0.99, 29.32], [0.34, 3.47, 29.15], [3.1, 4.88, 29.15], [1.04, 0.04, 28.86], [3.8, 2.79, 28.86], [1.69, 2.06, 28.65], [4.45, 0.77, 28.66], [1.96, 3.78, 28.5], [4.72, 4.57, 28.5], [4.18, 1.79, 27.09], [1.42, 1.03, 27.09], [4.48, 3.5, 26.92], [1.72, 4.84, 26.92], [5.13, 0.04, 26.51], [2.37, 2.79, 26.51], [0.26, 2.08, 26.13], [3.02, 0.75, 26.13], [0.53, 3.79, 25.98], [3.29, 4.55, 25.98], [2.75, 1.8, 24.66], [5.52, 1.03, 24.66], [3.01, 3.52, 24.51], [0.25, 4.83, 24.51], [3.67, 0.03, 24.11], [0.91, 2.79, 24.11], [4.34, 2.07, 23.72], [1.57, 0.75, 23.72], [4.59, 3.79, 23.57], [1.82, 4.55, 23.57], [1.31, 1.8, 22.22], [4.05, 1.02, 22.23], [1.54, 3.52, 22.09], [4.29, 4.82, 22.09], [2.21, 0.03, 21.68], [4.96, 2.79, 21.71], [2.87, 2.05, 21.27], [0.12, 0.76, 21.32], [3.11, 3.77, 21.12], [0.36, 4.56, 21.18], [5.38, 1.82, 19.83], [2.61, 1.0, 19.69], [0.05, 3.53, 19.7], [2.78, 4.76, 19.58], [0.75, 0.02, 19.34], [3.51, 2.78, 19.29], [1.42, 2.04, 18.89], [4.27, 0.8, 18.93], [1.61, 3.72, 18.74], [4.43, 4.6, 18.82]], "largest_force_eV_per_A": 0.027}, "run_times": ["structure search with the learned potential PET-MAD and D3 (68 atoms): 237 s on 16 vCPUs (AMD EPYC).", "r²SCAN+rVV10 relaxation of a slab in our DFT code, 7 runs (18 to 68 atoms): 36 to 170 s each on 16 vCPUs (AMD EPYC, Intel Xeon).", "r²SCAN+rVV10 single point of a slab in our DFT code, 7 runs (18 to 68 atoms): 25 to 92 s each on 16 vCPUs (AMD EPYC)."]}